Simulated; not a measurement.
{"formula": "Sr3Zn9Ga2", "space_group": "Immm", "property": "relaxed structure and formation energy", "method": {"name": "r²SCAN", "program": "dft", "known_error": "On alloys and other crystals with few anions or none in our tests, it missed measured formation enthalpies by 0.05 eV per atom and volumes by 1.5% on average. Its competing phases and elements may have used any of our builds. Put on one zero, their energies agreed within 0.13 meV per atom in nine of ten, but about one magnetic run in fifty ended in another state."}, "notes": ["A learned potential took the relaxation's first steps, and DFT finished it. No distortion of lower symmetry was looked for, except any that an order of spins or orbitals brings, so the crystal may be unstable against one.", "The hull is built from a list of measured and predicted phases of these elements, in the same method. Most of those were relaxed by a learned potential and then loosely by DFT, which in a few left the potential's cell as it was.", "The states at the Fermi level are averaged over about 0.1 eV.", "A label such as Sr1 counts that element's sites, in the structure's order.", "The formation energy is relative to fcc Sr (ferromagnetic in r²SCAN, unlike the real metal; the moments lower that metal by about 8 meV per Sr atom), hcp Zn and α-Ga.", "Our list of phases has no other structure of this formula, so none was compared."], "structure": {"cell": {"a": 4.387, "b": 9.792, "c": 13.074}, "sites": [["Sr", "2a", 0, 0, 0], ["Sr", "4i", 0, 0, 0.3036], ["Zn", "2d", 0.5, 0, 0.5], ["Zn", "8l", 0, 0.2835, 0.1277], ["Zn", "8l", 0, 0.3551, 0.3326], ["Ga", "4h", 0, 0.211, 0.5]], "relaxed_in": "r²SCAN", "before_relaxation": {"source": "a calculated one from the Alexandria database", "space_group": "Immm", "cell": {"a": 4.455, "b": 9.881, "c": 13.244}, "sites": [["Sr", "2a", 0, 0, 0], ["Sr", "4i", 0, 0, 0.3051], ["Zn", "2d", 0.5, 0, 0.5], ["Zn", "8l", 0, 0.2834, 0.1298], ["Zn", "8l", 0, 0.3588, 0.3329], ["Ga", "4h", 0, 0.212, 0.5]]}}, "values": {"formation_energy_eV_per_atom": -0.239, "energy_above_hull_meV_per_atom": 94, "cohesive_energy_eV_per_atom": 1.98, "band_gap_eV": 0.0, "states_at_fermi_level_per_eV_per_atom": 0.4, "unenhanced_sommerfeld_coefficient_mJ_per_K2_per_mol_of_atoms": 0.95, "density_g_per_cm3": 5.86, "volume_Å3_per_atom": 20.06, "magnetic_order": "none", "dimensions_of_bonding": 3, "is_polar": false, "nearest_neighbours_Å": {"Zn–Ga": 2.6, "Zn–Zn": 2.63, "Sr–Zn": 3.16}, "neighbours": {"Sr1": "12 Zn (4 at 3.24 and 8 at 3.41 Å), 4 Ga at 3.58 Å and 2 Sr at 3.97 Å", "Sr2": "14 Zn at 3.16 to 3.60 Å, 2 Ga at 3.30 Å and 1 Sr at 3.97 Å", "Zn1": "4 Zn at 2.70 Å, 4 Ga at 3.01 Å and 4 Sr at 3.38 Å [distorted cuboctahedron]", "Zn2": "4 Zn (2 at 2.63, 1 at 2.70 and 1 at 2.77 Å), 2 Ga at 2.76 Å and 4 Sr (2 at 3.18, 1 at 3.24 and 1 at 3.60 Å) [1 more Zn at 3.34 Å]", "Zn3": "1 Ga at 2.60 Å, 4 Zn (2 at 2.63, 1 at 2.77 and 1 at 2.84 Å) and 5 Sr (2 at 3.16, 2 at 3.41 and 1 at 3.50 Å)", "Ga": "8 Zn (2 at 2.60, 4 at 2.76 and 2 at 3.01 Å) and 4 Sr (2 at 3.30 and 2 at 3.58 Å)"}, "lowest_mixture_of_other_formulas": [{"formula": "SrZn5", "space_group": "Pnma", "share_of_atoms": 0.714, "formation_energy_eV_per_atom": -0.26, "structure_is_from": "the Materials Project"}, {"formula": "SrGa2", "space_group": "P6/mmm", "share_of_atoms": 0.143, "formation_energy_eV_per_atom": -0.602, "structure_is_from": "the Materials Project"}, {"formula": "SrZnGa", "space_group": "Imm2", "share_of_atoms": 0.143, "formation_energy_eV_per_atom": -0.426, "structure_is_from": "OQMD"}], "energy_above_that_mixture_meV_per_atom": 94}, "notes_on_the_results": {"notes": ["No lower state came from starting with parallel spins."]}, "run_times": {"relaxation_and_ground_state": ["The learned potential PET-MAD, first guess at the structure, which DFT may not use (14 atoms): 12 s on 4 vCPUs (AMD EPYC).", "r²SCAN single point, 2 runs (14 atoms): 17 s (135 k-points, light settings) and 31 s (40 k-points, spin-polarised) on 4 vCPUs (Intel Xeon).", "r²SCAN single point, 3 runs (14 atoms): from 12 s (135 k-points, spin-polarised, light settings) to 15 s (324 k-points) on 16 vCPUs (Intel Xeon), summing to 41 s.", "r²SCAN relaxation, 2 runs (14 atoms): 18 s (135 k-points, 7 steps) and 19 s (324 k-points, 6 steps) on 16 vCPUs.", "r²SCAN single point with band energies (14 atoms, 160 k-points, bands at 135 k-points): 28 s on 16 vCPUs (Intel Xeon).", "Together these used 32 vCPU-minutes."]}}